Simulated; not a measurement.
{"film": "amorphous In–Zn oxide (In:Zn = 1:1)", "defect": "one added H", "method": "Plane-wave PAW DFT in VASP 6.6.1, with the potentials In_d, Ga_d_GW, Zn, O and H, at 450 eV, in a periodic amorphous cell of about 72 metal atoms, made self-consistent at the one k-point (¼, ¼, ¼). Each run begins with a rough one in PBEsol, which in a charged cell gives a BRMIX warning, as it starts from neutral atoms. Every run is a single point at a structure that r²SCAN relaxed in our DFT code, in a cell that a learned potential had quenched. A defect's structure is a minimum from a search about one site. It needn't be the lowest there, nor its charge the stable one. The cell has one defect for about 100 O, and a uniform background cancels any charge. Its O are matched to the perfect film's by the least movement, which also names any vacant site, and a distance from the defect is from the nearest of that site and its H. The O K edge is the absorption of X-rays by one O's 1s electron, in the dipole approximation, as the mean of three polarisations. The cell is made self-consistent, without spin, with a whole 1s electron or half of one taken from that O and from the cell, in the meta-GGA r²SCAN or LAK. With that density held, the empty levels are found at four special k-points. A line's energy is its level, plus the cost in total energy of the whole hole in the same functional, plus one constant for each method, which puts crystalline ZnO's highest peak at 537.6 eV, the median of seven published spectra, which span 1.1 eV. Lines are Gaussians, 1 eV wide at half height, and there are no vibrations or excitations of a second electron. Everything is for 528 to 548 eV. The edge is where the cross-section first reaches 0.25 Mb, the mean energy is weighted by it, and a peak is a maximum that stands out by 3% of the highest. An initial-state shift is the depth of r²SCAN's 1s level with no hole, less the mean in the perfect cell. For that, the levels of the half of the atoms that lie furthest from the defect are aligned with the perfect cell's. The O is the hydroxyl's, or at a vacancy the one within 4 Å whose level the vacancy changes most, up or down. It's compared with the O at the same site of the perfect film. A film's spectrum would be the mean over all its O. The initial-state shifts aren't corrected for the charged defect's periodic images or background. In, Ga and Zn count as bonded to O within 2.65, 2.35 and 2.5 Å, and to H within 2.45, 2.2 and 2.25, and H to O within 1.3.", "film's_making": "The film is modelled by 7 cubic, periodic and stoichiometric cells of 162 atoms, with no surface and no hydrogen of their own. A learned potential cooled each from a melt, at 10 K/ps from 1,900 to 700 K, at no pressure. 5 more of this film's cells were dropped for beginning to crystallise. r²SCAN relaxed the cells to zero pressure, though a cube keeps a shear stress of about 1 GPa, and aged them: it put a vacancy (neutral, and +2) or a proton at each O, or a hydride beside each metal atom, relaxed, undid that and relaxed again, and kept any form that was over 0.04 eV lower with no O–O or metal–metal bond. A wider search can still find lower ones. A sputtered or ALD film isn't made so, and its structure may differ.", "known_errors": "At three sites in r²SCAN with a whole hole, a 3×3×3 mesh in place of the four k-points changed the cross-section by 1% on average, and moved the edge and peaks by at most 0.1 eV, though a faint peak can come or go. No larger cell was tried, and no second code has repeated a spectrum.", "lab_check": "Six measured peaks of crystalline β-Ga₂O₃, In₂O₃ and Mg(OH)₂ were compared with our nearest ones. On the scale that we had fixed beforehand, from the highest peaks of ZnO and MgO, r²SCAN's with a whole hole were 1.0 eV off on average, or 30% of the peaks' spacing, which misses our bar of 15%. That matched different peaks of MgO, so after seeing the spectra we set the scale here on ZnO alone. On it the miss is 0.5 eV (15%) with a whole hole in either functional, which is no fresh test. Half a hole does as well on the oxides, but gives no separate first peak in the hydroxide. The heights weren't checked, and we found no measured spectrum of a film like these or of a defect.", "series": "O K edges: added H atoms in amorphous In–Zn oxide (In:Zn = 1:1)", "cell": {"name": "cell 5, site 148", "atoms_with_no_defect": "In36 Zn36 O90", "side_Å": 12.79, "film's_density_g/cm³": 6.32}, "charge": "+1", "hydrogen_is": "a hydroxyl", "atoms_within_4_Å_of_the_defect_or_described_below,_by_their_numbers_in_this_cell,_xyz_in_Å": "H 162: 0.00 0.00 0.00; O 78: 0.90 -0.36 -0.09; O 106: -0.04 2.09 -0.37; O 76: -2.19 -0.32 -0.76; In 23: 2.02 1.57 0.05; In 9: 1.06 -2.01 1.25; In 1: 0.40 0.39 -2.70; Zn 49: -1.51 -2.02 -1.33; O 75: -0.80 -2.86 0.44; Zn 61: -1.54 2.62 0.63; O 109: -0.15 -1.57 -2.75; O 122: 2.08 1.47 -2.12; Zn 40: -2.47 1.24 -1.84; O 129: 0.72 -1.15 3.14; O 142: 2.58 1.40 2.06; O 144: -0.96 1.96 -2.97; O 148: 2.07 -3.12 -0.44; Zn 62: -2.18 -2.58 1.81; Zn 69: -2.68 0.70 2.81; O 93: 3.29 -1.63 1.48; In 19: 0.47 3.39 -1.99", "O": "atom 78", "is": "a hydroxyl's O", "neighbours_(and_how_many_O_each_metal_has)": "In at 2.13 Å (6 O), In at 2.24 Å (6 O); H at 0.975 Å", "from_the_defect_Å": 0.98, "in_the_perfect_film": "In at 2.08 Å (6 O), In at 2.15 Å (6 O), In at 2.17 Å (6 O), In at 2.59 Å (6 O)", "moved_from_there_Å": 0.54, "initial-state_shift_in_r²SCAN_eV": 0.68, "of_which_the_change_from_the_perfect_film_eV": 1.11, "absorption_in_the_perfect_film": {"cross-section_in_Mb_at_every_0.5_eV_from_528_eV": {"r²SCAN, whole hole": "0.00 0.00 0.00 0.00 0.02 0.06 0.17 0.37 0.60 0.77 0.77 0.66 0.55 0.46 0.50 0.66 0.78 0.84 0.85 0.90 0.92 0.84 0.76 0.69 0.60 0.54 0.44 0.34 0.31 0.29 0.28 0.29 0.32 0.31 0.30 0.29 0.30 0.34 0.34 0.32 0.30", "r²SCAN, half a hole": "0.00 0.00 0.00 0.02 0.06 0.13 0.26 0.43 0.63 0.79 0.82 0.72 0.55 0.49 0.58 0.69 0.80 0.87 0.95 1.05 1.08 1.06 1.00 0.89 0.86 0.73 0.55 0.47 0.41 0.36 0.37 0.39 0.38 0.35 0.32 0.33 0.37 0.38 0.36 0.34 0.32", "LAK, whole hole": "0.00 0.00 0.00 0.00 0.02 0.08 0.20 0.39 0.59 0.73 0.73 0.64 0.56 0.48 0.52 0.68 0.77 0.80 0.79 0.84 0.87 0.79 0.72 0.66 0.59 0.54 0.44 0.35 0.31 0.29 0.27 0.28 0.31 0.31 0.30 0.28 0.29 0.33 0.33 0.31 0.29"}, "peaks_in_eV_(and_Mb)": {"r²SCAN, whole hole": "532.7 (0.80), 537.8 (0.93), 544.1 (0.32), 546.7 (0.34)", "r²SCAN, half a hole": "532.9 (0.82), 537.9 (1.08), 543.6 (0.39), 546.2 (0.38)", "LAK, whole hole": "532.7 (0.75), 537.8 (0.87), 544.1 (0.31), 546.7 (0.34)"}, "edge_eV": {"r²SCAN, whole hole": 531.22, "r²SCAN, half a hole": 530.98, "LAK, whole hole": 531.15}, "mean_energy_eV": {"r²SCAN, whole hole": 538.22, "r²SCAN, half a hole": 538.34, "LAK, whole hole": 538.2}}, "absorption_with_the_defect": {"cross-section_in_Mb_at_every_0.5_eV_from_528_eV": {"r²SCAN, whole hole": "0.00 0.00 0.00 0.00 0.00 0.00 0.00 0.00 0.02 0.09 0.23 0.44 0.66 0.77 0.78 0.83 0.90 1.09 1.26 1.17 1.10 1.03 0.86 0.74 0.73 0.74 0.64 0.49 0.40 0.37 0.29 0.23 0.21 0.23 0.28 0.33 0.36 0.36 0.34 0.33 0.35", "r²SCAN, half a hole": "0.00 0.00 0.00 0.00 0.00 0.00 0.00 0.02 0.06 0.13 0.24 0.40 0.56 0.62 0.65 0.58 0.55 0.69 0.83 0.99 1.23 1.36 1.30 1.19 1.17 1.13 0.92 0.73 0.63 0.51 0.38 0.29 0.27 0.32 0.36 0.40 0.40 0.38 0.35 0.35 0.42", "LAK, whole hole": "0.00 0.00 0.00 0.00 0.00 0.00 0.00 0.01 0.02 0.08 0.22 0.43 0.66 0.79 0.81 0.87 0.93 1.10 1.24 1.12 1.01 0.96 0.82 0.70 0.67 0.69 0.64 0.51 0.40 0.37 0.32 0.25 0.22 0.22 0.27 0.32 0.35 0.35 0.34 0.33 0.34"}, "peaks_in_eV_(and_Mb)": {"r²SCAN, whole hole": "537.0 (1.26)", "r²SCAN, half a hole": "534.9 (0.65), 538.5 (1.36), 545.8 (0.40)", "LAK, whole hole": "537.0 (1.24)"}, "edge_eV": {"r²SCAN, whole hole": 533.05, "r²SCAN, half a hole": 533.04, "LAK, whole hole": 533.07}, "mean_energy_eV": {"r²SCAN, whole hole": 538.96, "r²SCAN, half a hole": 539.56, "LAK, whole hole": 538.94}}, "change_from_the_perfect_film_eV": {"edge": {"r²SCAN, whole hole": 1.83, "r²SCAN, half a hole": 2.06, "LAK, whole hole": 1.92}, "mean energy": {"r²SCAN, whole hole": 0.74, "r²SCAN, half a hole": 1.21, "LAK, whole hole": 0.74}}, "run_times": ["r²SCAN ground state, with core levels and field gradients, in VASP, 2 runs (162 to 163 atoms): 397 to 1,143 s each on 16 vCPUs (AMD EPYC).", "r²SCAN single point with a core hole, and its absorption at that density, in VASP, 2 runs (162 to 163 atoms): 1,882 to 2,000 s each on 16 vCPUs (AMD EPYC).", "r²SCAN single point with half a core hole, and its absorption at that density, in VASP, 2 runs (162 to 163 atoms): 1,194 to 1,754 s each on 16 vCPUs (AMD EPYC).", "LAK single point with a core hole, and its absorption at that density, in VASP, 2 runs (162 to 163 atoms): 1,273 to 2,517 s each on 16 vCPUs (AMD EPYC, Intel Xeon).", "LAK ground state, with core levels and field gradients, in VASP, 2 runs (162 to 163 atoms): 929 to 1,013 s each on 16 vCPUs (AMD EPYC)."]}